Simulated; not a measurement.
{"formula": "K2CuVS4", "space_group": "Fddd", "property": "relaxed structure and formation energy", "method": {"name": "r²SCAN+rVV10", "program": "dft", "known_error": "On compounds with a large volume per atom in our tests, it missed measured formation enthalpies by 0.06 eV per atom and volumes by 1.7% on average. Its competing phases and elements may have used one too. Put on one zero, their energies agreed within 0.13 meV per atom in nine of ten, but about one magnetic run in fifty ended in another state."}, "notes": ["A learned potential took the relaxation's first steps, and DFT finished it. No distortion of lower symmetry was looked for, except any that an order of spins or orbitals brings, so the crystal may be unstable against one.", "The hull is built from a list of measured and predicted phases of these elements, in the same method. Most of those were relaxed by a learned potential and then loosely by DFT, which in a few left the potential's cell as it was.", "In our tests the cohesive energies of 22 transition metals missed by 0.4 eV per atom on average, and a compound carries its elements' errors in proportion.", "The formation energy is relative to bcc K, fcc Cu, bcc V and orthorhombic S₈.", "r²SCAN+rVV10 puts Cu's and Ag's filled d levels too high, so such a compound's gap is typically 0.6 to 1.1 eV too narrow, and can close."], "values": {"formation_energy_eV_per_atom": -1.194, "energy_above_hull_meV_per_atom": 0, "cohesive_energy_eV_per_atom": 4.1, "band_gap_eV": 1.43, "gap_is_direct": false, "least_direct_gap_eV": 1.66, "density_g_per_cm3": 2.78, "volume_Å3_per_atom": 23.94, "magnetic_order": "none", "dimensions_of_bonding": 3, "is_polar": false, "nearest_neighbours_Å": {"V–S": 2.16, "Cu–S": 2.28, "K–S": 3.25}, "neighbours": {"K": "8 S at 3.25 to 3.41 Å", "Cu": "4 S at 2.28 Å and 2 V at 2.69 Å [CuS₄ tetrahedron, angles 102 to 114°]", "V": "4 S at 2.16 Å and 2 Cu at 2.69 Å [VS₄ tetrahedron]", "S": "1 V at 2.16 Å, 1 Cu at 2.28 Å (V–S–Cu 74°) and 4 K at 3.25 to 3.41 Å"}, "shortest_distances_of_other_pairs_Å": {"K–Cu": 3.8, "K–V": 3.8}, "lowest_mixture_of_other_formulas": [{"formula": "K3Cu3V2S8", "space_group": "C2/c", "share_of_atoms": 0.667, "formation_energy_eV_per_atom": -1.075, "structure_is_by_analogy": true}, {"formula": "K3VS4", "space_group": "Pnma", "share_of_atoms": 0.333, "formation_energy_eV_per_atom": -1.392, "structure_is_from": "the Materials Project"}], "energy_above_that_mixture_meV_per_atom": -13}, "structure": {"origin_choice": 2, "cell": {"a": 5.378, "b": 12.738, "c": 22.366}, "sites": [["K", "16g", 0.125, 0.125, 0.4454], ["Cu", "8a", 0.125, 0.125, 0.125], ["V", "8b", 0.125, 0.125, 0.625], ["S", "32h", 0.1068, 0.2762, 0.9306]], "relaxed_in": "r²SCAN+rVV10", "before_relaxation": {"source": "a calculated one from the Materials Project", "space_group": "Fddd", "origin_choice": 2, "cell": {"a": 5.429, "b": 13.12, "c": 22.996}, "sites": [["K", "16g", 0.125, 0.125, 0.4462], ["Cu", "8a", 0.125, 0.125, 0.125], ["V", "8b", 0.125, 0.125, 0.625], ["S", "32h", 0.1058, 0.2781, 0.9294]]}}, "notes_on_the_results": {"notes": ["Through its 4 S, Cu shares edges with 2 V. Through its 4 S, V shares edges with 2 Cu. That count leaves out K.", "No other structure of this formula was found to lie lower.", "The relaxed crystal is itself among the listed phases, one from the Materials Project, and the Materials Project or the COD lists a sample in its space group.", "No moments survive from a start with parallel spins.", "The band gap is indirect, from a point near k = (0.48, 0, 0.13) to the zone-boundary point k = (0, 0, 1). The least direct gap lies at a point near k = (0.47, 0, 0). Here k is in the reciprocal axes of the conventional cell."]}, "run_times": {"relaxation_and_ground_state": ["r²SCAN+rVV10 single point (16 atoms, 30 k-points, spin-polarised): 30 s on 4 vCPUs (AMD EPYC).", "r²SCAN+rVV10 single point (16 atoms, 160 k-points): 11 s on 16 vCPUs (AMD EPYC).", "r²SCAN+rVV10 relaxation (16 atoms, 30 k-points, 5 steps): 8 s on 16 vCPUs (AMD EPYC).", "r²SCAN+rVV10 single point with band energies, 3 runs (16 atoms, 30 k-points): from 9 s (bands at 30 k-points) to 11 s (bands at 28 k-points) on 16 vCPUs (AMD EPYC), summing to 30 s.", "Together these used 15 vCPU-minutes."]}}